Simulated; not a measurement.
{"formula": "CsAuCl3", "space_group": "I4/mmm", "property": "an insulator's optical gap, which is its quasiparticle gap less the exciton's binding", "method": {"name": "G₀W₀ with the Wannier–Mott model, starting from the crystal as relaxed in r²SCAN+rVV10", "program": "dft", "as_run": ["Optical gap by G₀W₀, with the Wannier–Mott model in place of the Bethe–Salpeter equation, in the DFT code, from r²SCAN's states on its structure from r²SCAN+rVV10. Spin–orbit coupling, phonons and the ions' screening are left out."], "by_quantity": ["optical gap: G₀W₀ and the Wannier–Mott model, for the lowest exciton, which may be dark or indirect; with the binding by the Wannier–Mott model"], "in_general": "The lowest singlet exciton's binding energy is taken off G₀W₀'s gap from r²SCAN, which copper can make 1 eV too low. Spin–orbit coupling, phonons and the ions' screening are left out. The result missed 45 measured optical gaps above 3 eV by 0.4 eV on average, against HSE06's 0.8. It was 0.3 eV too high in d⁰ and f⁰ oxides under 5 eV, probably partly because our basis is incomplete, and averaged 0.3 too low above 5 eV. The DFT code calculates the quasiparticle levels and solves the equation. Our own scripts extrapolate both in k-points and basis, subtract the binding from the gap, and solve the Wannier–Mott model for an exciton that is too wide.", "caveats": ["No parameter was fitted to measurement, but r²SCAN is G₀W₀'s usual start here because it came nearest to measured gaps in tests, which may have included this crystal."]}, "notes": ["Optical gap by G₀W₀, with the Wannier–Mott model in place of the Bethe–Salpeter equation, in the DFT code, from r²SCAN's states on its structure from r²SCAN+rVV10. Spin–orbit coupling, phonons and the ions' screening are left out."], "caution": "Some of these results are doubtful; see the notes after them.", "structure": {"cell": {"a": 7.342, "c": 10.799}, "sites": [["Cs", "4d", 0, 0.5, 0.25], ["Au", "2a", 0, 0, 0], ["Au", "2b", 0, 0, 0.5], ["Cl", "4e", 0, 0, 0.2143], ["Cl", "8h", 0.2744, 0.2744, 0]], "relaxed_in": "r²SCAN+rVV10", "starting_structure": "a measured one from the Crystallography Open Database"}, "values": {"optical_gap_by_G₀W₀_and_the_Wannier–Mott_model_in_eV": "1.11 (with the binding by the Wannier–Mott model)", "energy_of_the_lowest_direct_exciton_by_G₀W₀_and_the_Wannier–Mott_model_in_eV": 1.15, "excess_of_the_least_direct_gap_over_the_band_gap_by_G₀W₀_before_the_exciton_in_eV": 0.04, "binding_energy_of_the_exciton_that_the_optical_gap_counts_in_eV": "0.03 (by the Wannier–Mott model)", "band_gap_by_G₀W₀_before_the_exciton_in_eV": 1.14, "is_found_to_have_a_dark_or_weak_lowest_exciton_with_no_bright_line_within_0.4_eV_(counted_as_no_if_its_brightness_isn't_calculated)": false}, "notes_on_the_results": {"notes": ["Band gap by G₀W₀: 1.14 eV, indirect, from a point near k = (0.4, 0, 0) to a point near k = (0.5, 0, 0.17). At their nearest, the two edges' k-points lie 0.13 Å⁻¹ apart. The least direct gap is 1.18 eV, at a point near k = (0.46, 0, 0). Here k is in the reciprocal axes of the conventional cell.", "The bands' curvature at r²SCAN's least direct gap suggests, by its mean over directions, an exciton with a radius of 37 Å, too wide for the equation's k-meshes, so the equation wasn't tried. The Wannier–Mott model stands in, with r²SCAN's masses and an electronic permittivity of 9.76 by perturbation theory. It gives a binding energy of 0.03 eV. The model is solved variationally, with a hydrogen-like orbit that has its own radius along each axis, since a mean over directions would bind this exciton too weakly. The exciton's brightness isn't calculated.", "Optical gap: 1.11 eV, with a numerical error of about 0.15 eV. The binding energy is taken off the band gap, which lies a little under the least direct one."], "on_the_method": {"caveats": ["The bands' curvature at r²SCAN's least direct gap suggests, by its mean over directions, an exciton with a radius of 37 Å, too wide for the equation's k-meshes, so the equation wasn't tried. The Wannier–Mott model stands in, with r²SCAN's masses and an electronic permittivity of 9.76 by perturbation theory. It gives a binding energy of 0.03 eV."], "uncertainty_of_the_calculation": {"optical gap": "0.15 eV"}}}, "run_times": {"this_calculation": ["G₀W₀@r²SCAN quasiparticle energies with their ground state, 4 runs (10 atoms): from 14 s (4 k-points, 710 bands, 100 eV screening cutoff) to 2.0 min (4 k-points, 1,450 bands, 165 eV screening cutoff) on 4 vCPUs (Intel Xeon), summing to 3.7 min.", "G₀W₀@r²SCAN quasiparticle energies with their ground state, 2 runs (10 atoms): 32 s (4×4×4 k-mesh, 710 bands, 100 eV screening cutoff) and 46 s (4 k-points, 2,820 bands, 260 eV screening cutoff) on 16 vCPUs.", "G₀W₀@r²SCAN quasiparticle energies with their ground state (10 atoms, 128 k-points, 710 bands, 100 eV screening cutoff): 31 s on 60 vCPUs (AMD EPYC).", "r²SCAN+rVV10 single point with band energies, 2 runs (10 atoms, 75 k-points): 8 s (bands at 6 k-points) and 8 s (bands at 11 k-points) on 4 vCPUs (Intel Xeon).", "r²SCAN single point, 2 runs (10 atoms): 6 s (3×3×3 k-mesh) and 9 s (5×5×5 k-mesh) on 4 vCPUs.", "r²SCAN single point with band energies, 5 runs (10 atoms): from 8 s (75 k-points, bands at 24 k-points) to 17 s (75 k-points, bands at 62 k-points) on 4 vCPUs, summing to 57 s.", "r²SCAN DFPT permittivity and Born charges with their ground state (10 atoms, 7×7×7 k-mesh, 2,016-point non-uniform k-mesh for the field's response in a reduced basis): 17 min on 16 vCPUs (Intel Xeon).", "r²SCAN+SOC single point with band energies (10 atoms, 75 k-points, with a search for the band edges over many further k-points): 11 s on 16 vCPUs (AMD EPYC).", "Together these used 5.9 vCPU-hours."]}}